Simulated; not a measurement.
{"formula": "Ca3Mn2W2O12", "space_group": "P1", "property": "electric field gradients and quadrupole couplings", "method": {"name": "r²SCAN+U (U = 1.7 eV on Mn and 3 eV on W)", "program": "dft", "known_error": "In our tests on 74 crystals, none a known magnet or with a U, 83 quadrupole couplings lay typically 10% from the measured ones, but small ones can be far off, and in four salts with nearly degenerate d orbitals Fe's Mössbauer splittings were mostly 1.6 to 3 times too large."}, "notes": ["The gradients are for atoms at rest. Vzz is the tensor's principal value of largest size. A coupling is the size of eQVzz/h, for the isotope's tabulated quadrupole moment Q (Stone, IAEA, INDC(NDS)-0833, 2021). A site's number counts its element's sites in the structure's order.", "Spin–orbit coupling is left out, which can move the gradients at and beside W. In our tests it moved some heavy elements' by next to nothing, and Bi's in Bi₂Se₃ by over half.", "We haven't compared a gradient at W1 and W2 with measurement, so the known error doesn't cover it.", "The gradients are those of the magnetic state, whose order, uneven filling of the orbitals or slight distortion can give a site a gradient or an asymmetry that the structure's symmetry forbids. Where it makes a site's atoms differ, the largest is given. An NQR line leaves out the hyperfine field of that order, which would split it.", "The remaining notes are on the crystal's structure and ground state.", "In our tests on oxides, the gap in r²SCAN with a U missed measured ones by 0.5 eV on average, and was about as often too wide as too narrow.", "r²SCAN+U can choose the wrong magnetic order, or give one to a crystal that really has none."], "caution": "Some of these results are doubtful; see the notes after them.", "structure": {"cell": {"a": 5.436, "b": 5.552, "c": 7.507, "alpha": 89.34, "beta": 89.68, "gamma": 85.73}, "sites": [["Ca", "1a", 0, 0, 0], ["Ca", "1a", 0.0018, 0.0974, 0.4964], ["Ca", "1a", 0.5217, 0.4954, 0.0015], ["Mn", "1a", 0.0091, 0.5462, 0.2476], ["Mn", "1a", 0.5012, 0.0355, 0.7529], ["W", "1a", 0.0083, 0.549, 0.7375], ["W", "1a", 0.5019, 0.0348, 0.2619], ["O", "1a", 0.0946, 0.5654, 0.0016], ["O", "1a", 0.1717, 0.836, 0.7177], ["O", "1a", 0.2196, 0.8625, 0.2813], ["O", "1a", 0.2858, 0.3212, 0.2893], ["O", "1a", 0.2848, 0.3298, 0.7121], ["O", "1a", 0.4244, 0.0702, 0.9995], ["O", "1a", 0.5845, 0.0178, 0.5021], ["O", "1a", 0.7163, 0.7608, 0.8071], ["O", "1a", 0.7171, 0.76, 0.1983], ["O", "1a", 0.7722, 0.2332, 0.211], ["O", "1a", 0.8126, 0.2851, 0.798], ["O", "1a", 0.9314, 0.5361, 0.4991]], "relaxed_in": "r²SCAN+U (U = 1.7 eV on Mn and 3 eV on W)", "starting_structure": "a calculated one from the Materials Project"}, "values": {"sites": {"Ca1": {"Vzz_1e21_V_per_m2": 1.96, "asymmetry": 0.65, "isotope": "43Ca", "quadrupole_coupling_size_MHz": 1.94, "highest_NQR_line_MHz": 0.396}, "Ca2": {"Vzz_1e21_V_per_m2": 1.76, "asymmetry": 0.4, "isotope": "43Ca", "quadrupole_coupling_size_MHz": 1.74, "highest_NQR_line_MHz": 0.366}, "Ca3": {"Vzz_1e21_V_per_m2": -2.17, "asymmetry": 0.4, "isotope": "43Ca", "quadrupole_coupling_size_MHz": 2.14, "highest_NQR_line_MHz": 0.45}, "Mn1": {"Vzz_1e21_V_per_m2": -3.28, "asymmetry": 0.13, "Vzz_axis": "at 84° to its shortest bond (to O)", "isotope": "55Mn", "quadrupole_coupling_size_MHz": 26.2, "highest_NQR_line_MHz": 7.83}, "Mn2": {"Vzz_1e21_V_per_m2": -2.59, "asymmetry": 0.1, "Vzz_axis": "at 90° to its shortest bond (to O)", "isotope": "55Mn", "quadrupole_coupling_size_MHz": 20.7, "highest_NQR_line_MHz": 6.2}, "W1": {"Vzz_1e21_V_per_m2": -19.2, "asymmetry": 0.51}, "W2": {"Vzz_1e21_V_per_m2": -16.9, "asymmetry": 0.51}, "O1": {"Vzz_1e21_V_per_m2": 7.11, "asymmetry": 0.19, "isotope": "17O", "quadrupole_coupling_size_MHz": 4.4, "highest_NQR_line_MHz": 1.31}, "O2": {"Vzz_1e21_V_per_m2": 2.62, "asymmetry": 0.77, "isotope": "17O", "quadrupole_coupling_size_MHz": 1.62, "highest_NQR_line_MHz": 0.445}, "O3": {"Vzz_1e21_V_per_m2": -1.92, "asymmetry": 0.88, "isotope": "17O", "quadrupole_coupling_size_MHz": 1.19, "highest_NQR_line_MHz": 0.32}, "O4": {"Vzz_1e21_V_per_m2": 5.75, "asymmetry": 0.52, "isotope": "17O", "quadrupole_coupling_size_MHz": 3.56, "highest_NQR_line_MHz": 1.02}, "O5": {"Vzz_1e21_V_per_m2": 4.46, "asymmetry": 0.68, "isotope": "17O", "quadrupole_coupling_size_MHz": 2.76, "highest_NQR_line_MHz": 0.77}, "O6": {"Vzz_1e21_V_per_m2": 6.96, "asymmetry": 0.19, "isotope": "17O", "quadrupole_coupling_size_MHz": 4.31, "highest_NQR_line_MHz": 1.28}, "O7": {"Vzz_1e21_V_per_m2": 4.83, "asymmetry": 0.45, "isotope": "17O", "quadrupole_coupling_size_MHz": 2.99, "highest_NQR_line_MHz": 0.865}, "O8": {"Vzz_1e21_V_per_m2": 7.24, "asymmetry": 0.02, "isotope": "17O", "quadrupole_coupling_size_MHz": 4.48, "highest_NQR_line_MHz": 1.35}, "O9": {"Vzz_1e21_V_per_m2": 5.82, "asymmetry": 0.3, "isotope": "17O", "quadrupole_coupling_size_MHz": 3.6, "highest_NQR_line_MHz": 1.06}, "O10": {"Vzz_1e21_V_per_m2": 2.85, "asymmetry": 0.85, "isotope": "17O", "quadrupole_coupling_size_MHz": 1.76, "highest_NQR_line_MHz": 0.477}, "O11": {"Vzz_1e21_V_per_m2": 3.19, "asymmetry": 0.59, "isotope": "17O", "quadrupole_coupling_size_MHz": 1.98, "highest_NQR_line_MHz": 0.56}, "O12": {"Vzz_1e21_V_per_m2": 4.52, "asymmetry": 0.54, "isotope": "17O", "quadrupole_coupling_size_MHz": 2.8, "highest_NQR_line_MHz": 0.799}}}, "ground_state": {"method": "r²SCAN+U", "program": "dft", "energy_above_hull_meV_per_atom": 81, "magnetic_order": "antiferromagnetic"}, "notes_on_the_results": {"notes": ["By Löwdin's projections, Mn1's d orbitals hold 5.00 electrons, and dxy + dx²−y² − (dxz + dyz)/2 − dz² is −0.42, with z along the axis of Vzz; Mn2's d orbitals hold 5.00 electrons, and dxy + dx²−y² − (dxz + dyz)/2 − dz² is −0.42, with z along the axis of Vzz. These counts move charge from anions to cations, so they compare only between sites with like neighbours, and to about 0.03 electron. A positive imbalance makes Vzz more positive, but uneven p orbitals, which aren't counted, often outweigh it.", "Where the asymmetry is near 1, Vzz's sign and axis say little.", "The remaining notes are on the crystal's structure and ground state.", "In rougher runs, whose k-points may differ, another magnetic order lies only 1.9 meV per Mn above the one that is given, and has a gap in r²SCAN+U that is about 0.6 eV narrower.", "The electrons with a U may settle in several states, and this is the lowest that a search found in this cell."]}, "run_times": {"this_property": ["r²SCAN+U single point with electric field gradients (38 atoms, 96 k-points, spin-polarised): 3.0 min on 16 vCPUs (AMD EPYC).", "r²SCAN+U single point (38 atoms, 96 k-points, spin-polarised): 3.5 min on 16 vCPUs (AMD EPYC).", "Together these used 1.7 vCPU-hours."]}}